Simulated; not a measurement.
{"formula": "RbK2NaI4", "space_group": "P2/m", "property": "refractive index and optical absorption", "method": {"name": "r²SCAN+rVV10 by independent particles, moved to HSE06's gap, without excitons, local fields, phonons or spin–orbit coupling", "program": "dft", "known_error": "In our tests on 54 crystals with direct gaps over 1.2 eV, it missed the refractive index measured below the gap by 3% on average, while Abbe numbers were about a quarter too high, and absorption near the edge was often only half the measured."}, "notes": ["The onsets rest on HSE06's gap, which is too narrow in such halides, and leave out excitons, which lower a real edge and so take back part of that error. In our tests on five, that gap lay from 1.5 eV under the measured edge of absorption to 0.3 above it.", "The remaining notes are on the crystal's structure and ground state.", "The gap of a halide in r²SCAN+rVV10 is typically 25 to 35% too narrow, by our tests.", "With spin–orbit coupling a gap in r²SCAN+rVV10 is usually too narrow, so it needn't be nearer the real one than the gap without."], "caution": "Some of these results are doubtful; see the notes after them.", "structure": {"cell": {"a": 8.493, "b": 4.904, "c": 8.552, "beta": 109.3}, "sites": [["Rb", "1a", 0, 0, 0], ["K", "1e", 0.5, 0.5, 0], ["K", "1g", 0.5, 0, 0.5], ["Na", "1f", 0, 0.5, 0.5], ["I", "2m", 0.238, 0, 0.7304], ["I", "2n", 0.2489, 0.5, 0.2675]], "relaxed_in": "r²SCAN+rVV10", "starting_structure": "a calculated one from the Alexandria database"}, "values": {"refractive_index_at_long_wavelengths": 1.74, "electronic_permittivity": 3.04, "refractive_index_at_589_nm": 1.79, "birefringence_at_long_wavelengths": 0.002, "birefringence_at_589_nm": 0.002, "abbe_number": 26, "onset_of_direct_absorption_at_1_per_μm_eV": 4.78, "onset_above_band_gap_eV": 0.02, "onset_of_direct_absorption_at_10_per_μm_eV": 5.64, "direct_absorption_at_589_nm_per_μm": 0, "efficiency_of_an_ideal_solar_cell_0.5_μm_thick_by_direct_absorption_percent": 0.0}, "ground_state": {"method": "r²SCAN+rVV10", "program": "dft", "energy_above_hull_meV_per_atom": 22, "magnetic_order": "none"}, "notes_on_the_results": {"notes": ["Every transition is moved up by 0.43 eV, which makes the least direct gap 4.76 eV, as in HSE06. That is also its band gap.", "The transition across r²SCAN+rVV10's least direct gap, at Γ, is allowed: its Kane energy 2|p|²/m is 7.76 eV, as a mean over polarisations. That is summed over the 3 transitions within about 0.03 eV of the lowest.", "Up to 12 eV, the mean ε₂, smoothed by 0.1 eV, has peaks of 6.3 at 6.8 eV and 5.9 at 8.8 eV.", "Spin–orbit coupling, which is left out, narrows the least direct gap by 0.35 eV, and may move the onsets by as much."]}, "run_times": {"this_property": ["HSE06 single point (8 atoms, 16 k-points): 10 s on 16 vCPUs (Intel Xeon).", "r²SCAN+rVV10 single point with independent-particle optics (8 atoms, 54 k-points, 108 bands, k·p interpolation between the k-points): 71 s on 4 vCPUs (Intel Xeon).", "r²SCAN+rVV10 single point with independent-particle optics (8 atoms, 54 k-points, 1 k-point for the optics, 26 empty bands): 34 s on 4 vCPUs (Intel Xeon).", "Together these used 9.7 vCPU-minutes."]}}